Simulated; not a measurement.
{"formula": "Sr4LaO(BO3)3", "space_group": "Cm", "property": "electronic permittivity and Born charges", "method": {"name": "HSE06 perturbation theory, with the ions held, on the structure from r²SCAN", "program": "dft", "known_error": "In our tests of HSE06 on 19 crystals without moments, the electronic permittivity was typically 2% from the measured one, and at worst 35% too low."}, "notes": ["The indices and the reflectance, at normal incidence, hold well below the gap and above the vibrations, and the polarisability is by Clausius and Mossotti's relation. A single permittivity is a mean over directions, and the single index and the reflectance follow from the mean electronic permittivity. The principal indices are listed lowest first, and the birefringence is their spread.", "Tensors have x along a and y in the plane of a and b, and a Born tensor is that of the atom at its site's listed position, with a row for each direction of the field. An element's sites are numbered in the structure's order.", "The structure's stability wasn't tested in HSE06.", "The remaining notes are on the crystal's structure and ground state.", "The gap in r²SCAN is typically 20 to 30% too narrow, by our tests."], "values": {"electronic_permittivity": 2.88, "refractive_index": 1.7, "principal_refractive_indices": [1.679, 1.703, 1.71], "birefringence": 0.031, "reflectance_below_the_gap": 0.067, "electronic_polarisability_Å3_per_formula_unit": 24.2, "electronic_permittivity_tensor": [[2.9, 0, 0.04], [0, 2.9, 0], [0.04, 0, 2.84]], "born_charges_e": [{"site": "Sr1", "mean": 2.49, "tensor": [[2.58, -0.15, 0.04], [-0.12, 2.39, -0.02], [0.05, -0.06, 2.5]]}, {"site": "Sr2", "mean": 2.43, "tensor": [[2.41, -0.11, 0.03], [-0.11, 2.45, -0.09], [0.03, -0.06, 2.43]]}, {"site": "La", "mean": 3.87, "tensor": [[3.36, 0, -0.38], [0, 3.69, 0], [-0.32, 0, 4.56]]}, {"site": "B1", "mean": 2.08, "tensor": [[2.93, 0, 0.62], [0, 2.85, 0], [0.54, 0, 0.45]]}, {"site": "B2", "mean": 1.91, "tensor": [[2.3, -0.37, 0.59], [-0.47, 2.21, 0.86], [0.58, 0.83, 1.23]]}, {"site": "O1", "mean": -2.45, "tensor": [[-2.41, 0, 0.17], [0, -1.85, 0], [0.15, 0, -3.08]]}, {"site": "O2", "mean": -2.03, "tensor": [[-2.94, 0, -0.22], [0, -1.44, 0], [-0.19, 0, -1.71]]}, {"site": "O3", "mean": -1.87, "tensor": [[-2.06, -0.24, -0.48], [-0.21, -1.75, -0.14], [-0.46, -0.14, -1.8]]}, {"site": "O4", "mean": -1.91, "tensor": [[-2.01, 0.44, -0.15], [0.42, -2.34, 0.11], [-0.13, 0.08, -1.37]]}, {"site": "O5", "mean": -1.88, "tensor": [[-1.62, -0.01, -0.13], [0.03, -2.37, -0.52], [-0.12, -0.52, -1.65]]}, {"site": "O6", "mean": -1.91, "tensor": [[-2.08, 0.27, 0], [0.29, -2.22, -0.21], [-0.03, -0.15, -1.44]]}]}, "structure": {"cell": {"a": 8.447, "b": 16.645, "c": 3.819, "beta": 101.97}, "sites": [["Sr", "4b", 0, 0.1126, 0], ["Sr", "4b", 0.117, 0.3171, 0.3282], ["La", "2a", 0.3605, 0, 0.6739], ["B", "2a", 0.7344, 0, 0.3733], ["B", "4b", 0.3092, 0.1928, 0.7549], ["O", "2a", 0.1956, 0, 0.0952], ["O", "2a", 0.5665, 0, 0.2866], ["O", "4b", 0.1587, 0.1699, 0.5666], ["O", "4b", 0.3182, 0.4281, 0.417], ["O", "4b", 0.3275, 0.264, 0.9432], ["O", "4b", 0.4427, 0.1442, 0.7507]], "relaxed_in": "r²SCAN", "starting_structure": "a calculated one from the Open Quantum Materials Database"}, "ground_state": {"method": "r²SCAN", "program": "dft", "energy_above_hull_meV_per_atom": 9, "magnetic_order": "none"}, "run_times": {"this_property": ["HSE06 single point (18 atoms, 10 k-points): 7 s on 16 vCPUs (AMD EPYC).", "HSE06 DFPT permittivity and Born charges with their ground state (18 atoms, 10 k-points, further k-points of its own for the field's response): 39 s on 16 vCPUs (AMD EPYC).", "Together these used 12 vCPU-minutes."]}}